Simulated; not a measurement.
{"formula": "NaBa4Sb3O12", "space_group": "Im-3m", "property": "relaxed structure and ground state", "method": {"name": "r²SCAN", "program": "dft", "spin_orbit_shift_from": {"band gap": "r²SCAN+SOC", "formation energy": "r²SCAN+SOC"}, "in_general": "The crystal is relaxed with density functional theory in a plane-wave PAW code, using r²SCAN, a meta-GGA functional, with spin. DFT starts from a learned potential's guess (PET-MAD or PET-OMat) where that lies near the starting structure, and from the starting structure too where the guess goes far. A few collinear magnetic orders are tried wherever a moment survives, and the relaxation keeps the starting symmetry unless such an order lowers it. All this is at 0 K, for perfectly ordered crystals, without zero-point energy, spin–orbit coupling, a Hubbard U or long-range dispersion forces."}, "values": {"volume_Å3_per_atom": 14.3, "density_g_per_cm3": 6.56, "formation_energy_eV_per_atom": -2.37, "cohesive_energy_eV_per_atom": 4.92, "band_gap_eV": 2.56, "formation_energy_with_spin_orbit_eV_per_atom": -2.364, "band_gap_with_spin_orbit_eV": 2.56, "magnetic_order": "none"}, "structure": {"cell": {"a": 8.3}, "sites": [["Na", "2a", 0, 0, 0], ["Ba", "8c", 0.25, 0.25, 0.25], ["Sb", "6b", 0, 0.5, 0.5], ["O", "12d", 0.25, 0, 0.5], ["O", "12e", 0.2724, 0, 0]], "relaxed_in": "r²SCAN", "starting_structure": "a measured one from the Crystallography Open Database", "before_relaxation": {"space_group": "Im-3m", "cell": {"a": 8.279}, "sites": [["Na", "2a", 0, 0, 0], ["Ba", "8c", 0.25, 0.25, 0.25], ["Sb", "6b", 0, 0.5, 0.5], ["O", "12d", 0.25, 0, 0.5], ["O", "12e", 0.2714, 0, 0]]}}, "measured": ["Measured at 298 K: a = 8.279 Å (Reis and Jacobson, Acta Crystallographica C, 1993; COD 2001366). The relaxed volume is 0.8% larger. In the measured cell, the relaxed fractional coordinates put every atom within 0.01 Å of its measured place."], "notes_on_the_results": {"notes": ["Relaxed NaBa₄Sb₃O₁₂: space group Im-3m, 20 atoms in the primitive cell, 14.30 Å³ per atom, 6.56 g/cm³", "Neighbours: Na has 6 O at 2.26 Å [NaO₆ octahedron]. Ba has 12 O (6 at 2.93 and 6 at 2.94 Å) [BaO₁₂ cuboctahedron]. Sb has 6 O (2 at 1.89 and 4 at 2.08 Å) [SbO₆ octahedron]. O1 has 2 Sb at 2.08 Å (180° apart) and 4 Ba at 2.93 Å. O2 has 1 Sb at 1.89 Å, 1 Na at 2.26 Å and 4 Ba at 2.94 Å. The shortest Na–Ba distance is 3.59 Å and Ba–Sb 3.59 Å.", "Formation energy: −2.370 eV per atom, from bcc Na (space group Im-3m), bcc Ba (space group Im-3m), rhombohedral Sb (space group R-3m) and O₂ molecules.", "Magnetism: no moments survive from a start with parallel spins.", "Band gap (r²SCAN): 2.56 eV. Whether it is direct is left open, since the calculated cell is nearly 4 copies of a smaller one, whose bands it folds together.", "Band gap in r²SCAN, with spin–orbit coupling: 2.56 eV, against 2.56 eV without it.", "In r²SCAN the coupling raises the formation energy by 0.006 eV per atom, to −2.364."]}, "run_times": {"this_calculation": ["r²SCAN single point, 3 runs (20 atoms): from 5 s (3×3×3 k-mesh) to 21 s (32 k-points, spin-polarised) on 4 vCPUs, summing to 42 s.", "r²SCAN relaxation (20 atoms, 32 k-points, 4 steps): 35 s on 4 vCPUs (Intel Xeon).", "r²SCAN single point with band energies, 2 runs (20 atoms, 32 k-points): 11 s (bands at 4 k-points) and 17 s (bands at 19 k-points) on 4 vCPUs (Intel Xeon).", "r²SCAN+SOC single point with band energies (20 atoms, 3×3×3 k-mesh, bands at 6 k-points): 32 s on 16 vCPUs (Intel Xeon).", "Together these used 16 vCPU-minutes."]}}